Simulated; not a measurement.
{"formula": "ZnMoN2", "space_group": "P6_3/mmc", "property": "lattice thermal conductivity", "of": {"temperature_K": 600}, "method": {"name": "the phonons' Boltzmann equation with three-phonon, four-phonon and isotope scattering, and wave-like tunnelling between branches, on forces from r²SCAN", "program": "The DFT code, phono3py 4.13 and FourPhonon 1.3, with our own scripts for the force constants", "known_error": "In our test of r²SCAN near 300 K on 44 crystals that are bonded in three dimensions, it lay typically 13% above single crystals' measured values and 50% above polycrystals', and one in ten was off by a factor of 2."}, "notes": ["The crystal is taken as perfectly ordered, and any mixing of its elements on one kind of site, as in a solid solution, would usually lower the conductivity, and greatly if their masses differ widely.", "The conductivity is a mean over directions, for the perfect lattice as it is at 0 K, whether or not that survives to this temperature.", "The force constants were fitted to the forces in 78 randomly displaced supercells, with Born charges found by perturbation theory with r²SCAN.", "The strongest bonds set the cubic forces' share, which says little of a loosely held atom.", "The carriers' medians are weighted by the heat that each mode carries, and that of the free path needn't be the product of the other two. These medians follow whichever modes still carry the heat, so more scattering can raise them.", "The carriers' speed along a direction is only its part that way, and the figures that name no direction are of the mean.", "Branches are counted from the lowest at each wavevector.", "The phonons' mesh has 1,445 wavevectors, and a listed mode's share of the heat is that of all its equivalent wavevectors together. The modes nearest Γ also stand for the longer waves that the mesh misses, so their shares, and those of the lowest frequencies, depend on the mesh. The four-phonon rates are sampled at random, so the lifetime and share of a mode that is scattered mostly that way can be far off.", "Tunnelling between branches is in the conductivity, and is left out of the shares of the heat and of the medians.", "The grains' walls are taken to scatter every phonon. The values by axis within one grain have the bulk crystal's tunnelling.", "Wavevectors q are in the reciprocal axes of the conventional cell."], "caution": "The crystal's structure or ground state is in some doubt; see the notes after the results.", "values": {"conductivity_W_per_m_K": 6.6, "conductivity_by_axis_W_per_m_K": {"a": 8.4, "b": 8.4, "c": 3.0}, "isotopically_pure_conductivity_W_per_m_K": 6.8, "conductivity_in_100_nm_grains_W_per_m_K": 6.0, "conductivity_by_axis_within_one_100_nm_grain_W_per_m_K": {"a": 7.7, "b": 7.7, "c": 2.5}, "frequency_below_which_heat_is_carried_in_100_nm_grains_cm-1": {"50%": 191, "90%": 321}, "percent_of_heat_by_the_lowest_three_branches_in_100_nm_grains": 22, "lattice_thermal_diffusivity_mm2_per_s": 1.7, "isochoric_heat_capacity_MJ_per_m3_K": 3.91, "heat_carriers": {"median_free_path_nm": 5.5, "median_speed_km_per_s": 3.7, "median_lifetime_ps": 1.3, "percent_of_heat_capacity_that_carries_half_the_heat": 5.9}, "heat_carriers_along_the_best_direction": {"median_speed_km_per_s": 2.9, "median_lifetime_ps": 1.3, "percent_of_heat_capacity_that_carries_half_the_heat": 4.0}, "heat_carriers_along_the_worst_direction": {"median_speed_km_per_s": 3.2, "median_lifetime_ps": 2.5, "percent_of_heat_capacity_that_carries_half_the_heat": 0.26}, "frequency_below_which_heat_is_carried_cm-1": {"50%": 185, "90%": 317}, "percent_of_heat_by_frequency_cm-1": {"0 to 100": 21, "100 to 200": 37, "200 to 300": 29, "300 to 400": 7, "400 to 500": 1, "500 to 600": 4, "over 600": 2}, "percent_of_heat_by_branch": {"1": 6, "2": 8, "3": 13, "4": 4, "5": 6, "6": 4, "7 to 24": 59}, "modes_that_carry_the_most_heat": [{"branch": 3, "at": "q = (1/17, 0, 0)", "equivalent_wavevectors": 6, "frequency_cm-1": 62, "speed_km_per_s": 7.6, "lifetime_ps": 9.0, "percent_of_heat": 3.5}, {"branch": 2, "at": "q = (1/17, 0, 1/5)", "equivalent_wavevectors": 12, "frequency_cm-1": 46, "speed_km_per_s": 4.8, "lifetime_ps": 12, "percent_of_heat": 3.0}, {"branch": 3, "at": "q = (0, 0, 1/5)", "equivalent_wavevectors": 2, "frequency_cm-1": 49, "speed_km_per_s": 7.7, "lifetime_ps": 15, "percent_of_heat": 1.7}, {"branch": 3, "at": "q = (1/17, 0, 1/5)", "equivalent_wavevectors": 12, "frequency_cm-1": 70, "speed_km_per_s": 6.8, "lifetime_ps": 3.0, "percent_of_heat": 1.6}, {"branch": 2, "at": "q = (1/17, 0, 0)", "equivalent_wavevectors": 6, "frequency_cm-1": 35, "speed_km_per_s": 4.2, "lifetime_ps": 11, "percent_of_heat": 1.3}, {"branch": 3, "at": "q = (1/17, 0, 2/5)", "equivalent_wavevectors": 12, "frequency_cm-1": 63, "speed_km_per_s": 4.9, "lifetime_ps": 4.3, "percent_of_heat": 0.9}, {"branch": 11, "at": "q = (3/17, 1/17, 1/5)", "equivalent_wavevectors": 24, "frequency_cm-1": 237, "speed_km_per_s": 5.7, "lifetime_ps": 1.4, "percent_of_heat": 0.8}, {"branch": 10, "at": "q = (2/17, 1/17, 2/5)", "equivalent_wavevectors": 24, "frequency_cm-1": 193, "speed_km_per_s": 5.8, "lifetime_ps": 1.3, "percent_of_heat": 0.7}], "heat_capacity_weighted_anharmonic_linewidth_percent_of_frequency": 3.3, "cubic_forces_at_classical_thermal_displacements_percent_of_harmonic": 16, "four_phonon_percent_of_heat_carrying_phonons_scattering": 24, "tunnelling_percent_of_conductivity": 5}, "structure": {"cell": {"a": 2.905, "c": 10.694}, "sites": [["Zn", "2a", 0, 0, 0], ["Mo", "2c", "1/3", "2/3", 0.25], ["N", "4f", "1/3", "2/3", 0.6294]], "relaxed_in": "r²SCAN", "starting_structure": "a calculated one from the Open Quantum Materials Database"}, "ground_state": {"method": "r²SCAN", "program": "dft", "energy_above_hull_meV_per_atom": 22, "magnetic_order": "none"}, "notes_on_the_results": {"notes": ["The conductivity would be 47% higher without four-phonon scattering, and 7% lower in the relaxation-time approximation.", "Our own correction for the longest sound waves, which phono3py's mesh samples poorly, gives 5% of the conductivity.", "Tunnelling isn't calculated again for the mean values without four-phonon scattering, with one isotope of each element and in grains, but is held at 0.34 W/(m K).", "By the fitted force constants, the lowest optical mode at Γ is 72 cm⁻¹, moving the atoms mostly perpendicular to c, with 78% of its kinetic energy on Mo and 22% on N; and the lowest mode of the waves that double the cell, at A, is 43 cm⁻¹, moving the atoms mostly perpendicular to c, with 51% of its kinetic energy on Mo, 34% on Zn and 15% on N.", "A separate calculation of its harmonic spectrum, by frozen waves, found no imaginary mode at its own wavevectors.", "The remaining notes are on the crystal's structure and ground state.", "Another structure of this formula, one from the Materials Project in space group P6_3mc, lies 15 meV per atom below the crystal.", "In r²SCAN, a gap as narrow as this crystal's is often half the real one, or less."]}, "run_times": {"this_property": ["Drawing of randomly displaced supercells: 1 s on 4 vCPUs (Intel Xeon).", "r²SCAN single point, 82 runs: from 9 s (24 atoms, 75 k-points) to 54 s (40 atoms, 140 k-points) on 16 vCPUs (AMD EPYC), summing to 28 min.", "r²SCAN DFPT permittivity and Born charges with their ground state (8 atoms, 243 k-points, further k-points of its own for the field's response): 17 s on 4 vCPUs (AMD EPYC).", "phono3py and FourPhonon, phonon Boltzmann transport with three-phonon scattering and randomly sampled four-phonon processes, after a fit of force constants to given forces (8 atoms, 1,445 three-phonon q-points): 5.0 min on 16 vCPUs (AMD EPYC).", "Together these used 8.9 vCPU-hours."]}}